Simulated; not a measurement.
{"material": "amorphous Si₇₆Y₂₄ oxynitride with 69% N", "family": "silicate glasses and oxynitrides", "design": {"base": "Si", "second": "Y", "second_percent": 24, "third": null, "third_percent": 0, "fourth": null, "fourth_percent": 0, "nitrogen": 69}, "nominal_atomic_percent": {"N": 40.22, "O": 18.07, "Si": 31.7, "Y": 10.01}, "method": "One cell of this glass, which learned potentials quenched from the melt and DFT then relaxed. One cell's values scatter about the glass's. Springs kept the hot anions from pairing. So fast a quench leaves more disorder than a real glass has, and the composition may really crystallise or unmix. VASP then calculated the cells in r²SCAN+rVV10 at one k-point, without spin. A cell counts as relaxed if no force is over 0.15 eV/Å. A learned potential proposes how the ions follow a strain or a field, and directions in which it slides are pinned. That can leave one cell's modulus a fifth too high. The moduli are Voigt's averages, an upper bound. Neighbours are counted within 1.32 times the cation's usual distance to its three nearest anions, and their means are over the cations. The mean bond length averages each kind of bond's median. The formation energy is from the elements' crystals and molecules, whose runs had their own cutoff and k-meshes, with no correction. The electrons' responses are plain r²SCAN's. The spectrum is of independent electrons on a finer mesh, with the empty bands raised by HSE06's shift. Tauc's line is fitted where α is 30,000 to 200,000 per cm, and no gap is given where it ends well below the cells' lowest transitions. The index is at 633 nm, from ε∞ in a finite field, with that spectrum's dispersion.", "check_against_measurements": {"summary": "Against measurements on dense films and bulk glasses of oxides and oxynitrides, this method's mean error, and its root-mean-square error in a change, were: density 1% low and 5% (45 cases); Young's modulus 18% low and 21% (29 cases); index 1% high and 3% (34 cases); dielectric constant κ 3% low and 37% (76 cases); Tauc gap 13% low and 23% (31 cases, and 1 with no value). Over amorphous materials of all sorts, they were 1% high and 2% for 50 bond lengths, and 1% high and 13% for 53 coordination numbers. No formation energy or thermal conductivity was compared.", "properties": {"density": {"bar": "met", "least_change_taken_as_resolved": "12%"}, "Young's modulus": {"bar": "missed, with an error in a change of 21% (23% among films), against a bar of 11% and 64% for predicting no change", "least_change_taken_as_resolved": "26%"}, "refractive index": {"bar": "missed, with an error in a change of 4.1% among films, against a bar of 3.5% and 19% for predicting no change", "least_change_taken_as_resolved": "7%"}, "dielectric constant κ": {"bar": "missed, with an error in a change of 37% (45% among films), against a bar of 15% and 90% for predicting no change", "least_change_taken_as_resolved": "45%"}, "Tauc gap": {"bar": "missed, with an error in a change of 23%, against a bar of 9% and 39% for predicting no change", "least_change_taken_as_resolved": "26%"}, "mean bond length": {"bar": "missed, with an error in a change of 2.7% among films, against a bar of 2% and 22% for predicting no change", "least_change_taken_as_resolved": "4%"}, "mean coordination number": {"bar": "missed, with an error in a change of 13% (15% among films), against a bar of 10% and 69% for predicting no change", "least_change_taken_as_resolved": "17%"}}}, "atoms_in_the_cell": {"N": 42, "O": 18, "Si": 33, "Y": 10}, "density_g_per_cm3": 3.534, "youngs_modulus_gpa": 169.451, "mean_coordination": 4.581, "mean_bond_length_angstrom": 1.955, "formation_energy_ev_per_atom": -1.824, "bulk_modulus_gpa": 102.61, "shear_modulus_gpa": 69.177, "failures": [], "structure_from_the_learned_potential": {"cubic_cell_side_angstrom": 10.845, "positions_angstrom": {"N": [[8.232, 3.082, 8.555], [10.596, 1.107, 8.88], [3.51, 1.392, 9.421], [7.914, 4.905, 0.218], [9.82, 5.787, 7.128], [10.462, 0.651, 1.598], [4.522, 3.533, 2.351], [1.247, 7.756, 6.916], [4.757, 9.74, 8.752], [7.695, 7.602, 4.31], [2.918, 5.088, 10.778], [8.602, 9.64, 5.343], [7.336, 3.468, 2.591], [3.72, 5.165, 6.807], [0.926, 3.13, 0.237], [1.177, 7.233, 9.685], [10.755, 3.055, 7.23], [5.895, 3.682, 5.102], [9.156, 7.325, 10.371], [3.987, 10.702, 2.696], [10.232, 9.158, 8.538], [1.582, 9.704, 2.595], [0.937, 5.284, 5.614], [0.063, 0.088, 6.241], [0.396, 5.963, 1.059], [8.837, 1.431, 4.481], [9.985, 3.232, 2.427], [1.784, 9.957, 8.519], [6.138, 9.633, 3.647], [3.153, 3.841, 4.77], [6.338, 1.089, 8.671], [4.96, 0.917, 5.261], [0.287, 8.911, 0.657], [3.001, 10.243, 0.189], [2.226, 0.264, 4.731], [10.606, 7.535, 4.705], [5.688, 2.931, 10.203], [6.749, 7.334, 1.374], [2.091, 1.912, 2.439], [2.431, 1.555, 6.845], [7.747, 9.699, 9.574], [8.732, 5.989, 2.372]], "O": [[2.957, 7.725, 0.824], [3.632, 9.704, 6.336], [9.548, 4.138, 4.943], [0.511, 2.317, 4.617], [7.851, 7.478, 7.994], [5.778, 10.647, 0.231], [5.774, 5.483, 8.761], [2.798, 6.738, 4.528], [5.966, 5.64, 3.227], [4.883, 2.869, 7.372], [6.014, 1.272, 2.704], [1.888, 4.502, 2.48], [8.666, 1.034, 7.022], [3.733, 6.988, 9.128], [4.904, 7.471, 6.995], [6.268, 9.462, 6.399], [8.12, 1.567, 0.023], [9.565, 9.234, 2.892]], "Si": [[2.683, 6.684, 10.309], [0.262, 10.602, 7.945], [1.009, 8.369, 8.437], [0.464, 2.201, 1.592], [9.534, 2.165, 7.971], [3.471, 0.518, 5.916], [3.226, 10.507, 9.371], [1.197, 1.291, 5.694], [7.238, 2.279, 9.688], [10.799, 9.89, 2.076], [4.451, 3.801, 5.971], [6.987, 9.073, 4.972], [8.146, 6.555, 0.72], [7.195, 6.681, 2.973], [1.501, 4.657, 0.8], [4.925, 2.112, 8.868], [10.819, 7.262, 0.071], [2.63, 5.397, 5.427], [10.471, 4.435, 6.347], [6.227, 10.402, 9.491], [5.282, 0.24, 3.727], [9.286, 0.279, 5.672], [4.908, 9.062, 7.187], [5.908, 3.955, 3.403], [2.436, 0.309, 3.07], [4.565, 6.193, 7.939], [2.03, 9.139, 0.946], [8.511, 4.318, 1.783], [8.648, 8.434, 8.951], [0.088, 6.747, 6.245], [9.847, 2.742, 4.14], [2.99, 3.417, 3.096], [9.239, 8.416, 4.326]], "Y": [[1.588, 2.628, 8.837], [5.147, 9.022, 1.542], [9.578, 10.726, 10.409], [8.055, 1.358, 2.287], [1.972, 8.678, 5.016], [5.35, 4.845, 0.386], [4.326, 1.436, 0.981], [0.044, 5.674, 3.315], [6.713, 1.932, 6.291], [8.099, 5.453, 8.656]]}}, "structure_relaxed_by_dft": {"cubic_cell_side_angstrom": 10.816, "positions_angstrom": {"N": [[8.232, 3.089, 8.55], [10.598, 1.125, 8.875], [3.507, 1.384, 9.409], [7.891, 4.847, 0.213], [9.792, 5.758, 7.105], [10.424, 0.632, 1.633], [4.487, 3.599, 2.314], [1.251, 7.724, 6.889], [4.782, 9.722, 8.736], [7.637, 7.611, 4.271], [2.891, 5.025, 10.709], [8.634, 9.578, 5.361], [7.351, 3.405, 2.621], [3.709, 5.157, 6.777], [0.915, 3.078, 0.236], [1.166, 7.178, 9.638], [10.723, 3.002, 7.15], [5.884, 3.66, 5.087], [9.123, 7.279, 10.325], [3.984, 10.569, 2.753], [10.218, 9.134, 8.527], [1.574, 9.66, 2.592], [0.933, 5.252, 5.589], [0.074, 0.089, 6.243], [0.376, 5.914, 1.033], [8.765, 1.414, 4.502], [9.966, 3.216, 2.412], [1.795, 9.914, 8.53], [6.379, 9.859, 3.54], [3.139, 3.82, 4.755], [6.334, 1.121, 8.663], [4.925, 0.926, 5.27], [0.293, 8.865, 0.644], [3.047, 10.175, 0.211], [2.197, 0.287, 4.733], [10.586, 7.49, 4.68], [5.658, 2.959, 10.198], [6.72, 7.287, 1.348], [2.114, 1.883, 2.423], [2.412, 1.577, 6.846], [7.744, 9.691, 9.581], [8.703, 5.952, 2.36]], "O": [[2.937, 7.655, 0.816], [3.6, 9.685, 6.346], [9.498, 4.132, 4.905], [0.471, 2.297, 4.57], [7.809, 7.491, 7.964], [5.802, 10.686, 0.258], [5.766, 5.471, 8.704], [2.788, 6.723, 4.497], [5.964, 5.591, 3.19], [4.869, 2.869, 7.358], [5.827, 1.442, 2.72], [1.861, 4.468, 2.46], [8.635, 1.001, 7.045], [3.728, 6.965, 9.1], [4.904, 7.469, 6.962], [6.23, 9.477, 6.303], [8.101, 1.592, 0.063], [9.53, 9.167, 2.864]], "Si": [[2.664, 6.632, 10.263], [0.285, 10.582, 7.946], [1.014, 8.334, 8.408], [0.454, 2.175, 1.609], [9.513, 2.153, 7.961], [3.436, 0.528, 5.916], [3.24, 10.464, 9.358], [1.165, 1.333, 5.702], [7.222, 2.324, 9.701], [10.767, 9.834, 2.067], [4.439, 3.79, 5.952], [7.018, 9.121, 4.91], [8.13, 6.499, 0.713], [7.175, 6.649, 2.952], [1.479, 4.614, 0.781], [4.917, 2.127, 8.861], [10.78, 7.223, 0.052], [2.619, 5.378, 5.396], [10.426, 4.407, 6.31], [6.239, 10.407, 9.477], [5.259, 0.295, 3.728], [9.271, 0.267, 5.684], [4.911, 9.059, 7.158], [5.903, 3.906, 3.383], [2.438, 0.286, 3.079], [4.557, 6.188, 7.896], [2.038, 9.086, 0.95], [8.493, 4.254, 1.77], [8.629, 8.423, 8.934], [0.091, 6.714, 6.225], [9.766, 2.72, 4.104], [2.984, 3.412, 3.082], [9.219, 8.364, 4.309]], "Y": [[1.615, 2.672, 8.815], [5.173, 9.031, 1.488], [9.566, 10.745, 10.404], [7.88, 1.209, 2.329], [1.963, 8.658, 4.988], [5.318, 4.885, 0.436], [4.267, 1.472, 0.977], [0.042, 5.615, 3.298], [6.699, 1.923, 6.293], [8.054, 5.45, 8.608]]}}, "run_times": ["melt and quench on the learned potential PET-MAD-S 1.6 (with VASP's single points, to correct its pressure), 6 runs (98 to 103 atoms): 7,266 to 7,664 s each on 4 vCPUs (AMD EPYC).", "r²SCAN+rVV10 relaxation in VASP, 6 runs (98 to 103 atoms): 281 to 465 s each on 16 vCPUs (AMD EPYC).", "r²SCAN response to a field in VASP, 4 runs (98 to 101 atoms): 688 to 1,427 s each on 16 vCPUs (AMD EPYC, Intel Xeon).", "r²SCAN+rVV10 force constants in VASP, 4 runs (98 to 101 atoms): 373 to 849 s each on 16 vCPUs (AMD EPYC, Intel Xeon).", "r²SCAN+rVV10 elastic constants in VASP, 6 runs (98 to 103 atoms): 628 to 1,081 s each on 16 vCPUs (AMD EPYC, Intel Xeon).", "HSE06 levels in VASP, 4 runs (98 to 101 atoms): 132 to 226 s each on 16 vCPUs (AMD EPYC, Intel Xeon).", "r²SCAN optical spectrum in VASP, 4 runs (98 to 101 atoms): 661 to 890 s each on 16 vCPUs (AMD EPYC)."]}